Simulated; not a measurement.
{"formula": "Ti3PdIn4", "space_group": "P4/mmm", "property": "electric field gradients and quadrupole couplings", "method": {"name": "r²SCAN", "program": "our DFT code", "known_error": "In our tests on 74 crystals, none a known magnet or with a U, 83 quadrupole couplings lay typically 10% from the measured ones, but small ones can be far off, and in four salts with nearly degenerate d orbitals Fe's Mössbauer splittings were mostly 1.6 to 3 times too large."}, "notes": ["The gradients are for atoms at rest. Vzz is the tensor's principal value of largest size. A coupling is the size of eQVzz/h, for the isotope's tabulated quadrupole moment Q (Stone, IAEA, INDC(NDS)-0833, 2021). A site's number counts its element's sites in the structure's order.", "Spin–orbit coupling is left out, which can move the gradients at and beside In. In our tests it moved some heavy elements' by next to nothing, and Bi's in Bi₂Se₃ by over half.", "The gradient at Pd is what is left of large parts that cancel. In our repeats of gradients over 0.3 × 10²¹ V/m² that passed our other checks, our DFT code's and VASP's sizes differed by over a quarter at 3 of 36 sites of Pd and 12 of 55 of Pt.", "The gradients are those of the magnetic state, whose order, uneven filling of the orbitals or slight distortion can give a site a gradient or an asymmetry that the structure's symmetry forbids. Where it makes a site's atoms differ, the largest is given. An NQR line leaves out the hyperfine field of that order, which would split it.", "The remaining notes are on the crystal's structure and ground state.", "r²SCAN can give a metal moments that are too large, or that the real one lacks, and can choose the wrong order."], "caution": "Some of these results are doubtful; see the notes after them.", "structure": {"cell": {"a": 3.04, "c": 16.239}, "sites": [["Ti", "1a", 0, 0, 0], ["Ti", "2g", 0, 0, 0.2605], ["Pd", "1b", 0, 0, 0.5], ["In", "2h", 0.5, 0.5, 0.1299], ["In", "2h", 0.5, 0.5, 0.387]], "relaxed_in": "r²SCAN", "starting_structure": "a calculated one from the Alexandria database"}, "values": {"sites": {"Ti1": {"Vzz_1e21_V_per_m2": 3.19, "asymmetry": 0.0, "isotope": "49Ti", "quadrupole_coupling_size_MHz": 19.0, "highest_NQR_line_MHz": 4.08}, "Ti2": {"Vzz_1e21_V_per_m2": 3.62, "asymmetry": 0.0, "isotope": "49Ti", "quadrupole_coupling_size_MHz": 21.6, "highest_NQR_line_MHz": 4.64}, "Pd": {"Vzz_1e21_V_per_m2": 5.31, "asymmetry": 0.0, "isotope": "105Pd", "quadrupole_coupling_size_MHz": 84.8, "highest_NQR_line_MHz": 25.4}, "In1": {"Vzz_1e21_V_per_m2": -13.0, "asymmetry": 0.0, "Vzz_axis": "along c", "isotope": "115In", "quadrupole_coupling_size_MHz": 242, "highest_NQR_line_MHz": 40.3}, "In2": {"Vzz_1e21_V_per_m2": -5.86, "asymmetry": 0.0, "Vzz_axis": "along c", "isotope": "115In", "quadrupole_coupling_size_MHz": 109, "highest_NQR_line_MHz": 18.2}}}, "ground_state": {"method": "r²SCAN", "program": "our DFT code", "energy_above_hull_meV_per_atom": 27, "magnetic_order": "antiferromagnetic"}, "notes_on_the_results": {"notes": ["By Löwdin's projections, In1's p orbital along the axis of Vzz holds 1.02 electrons, and the two across it 0.76 each on average; In2's p orbital along the axis of Vzz holds 0.87 electrons, and the two across it 0.74 each on average. These counts move charge from anions to cations, so they compare only between sites with like neighbours, and to about 0.03 electron. In our tests such counts followed large changes of a gradient, but not always those of about 10%.", "At Ti1, Ti2 and Pd, a coarser mesh of k-points may change the gradient by up to a quarter, or by 0.04 × 10²¹ V/m² where it is small."]}, "run_times": {"this_property": ["Our DFT code, r²SCAN single point with electric field gradients, 2 runs (16 atoms, spin-polarised): 38 s (288 k-points) and 69 s (675 k-points) on 16 vCPUs (AMD EPYC).", "Our DFT code, r²SCAN single point (16 atoms, 288 k-points, spin-polarised): 41 s on 16 vCPUs (AMD EPYC).", "Together these used 39 vCPU-minutes."]}}